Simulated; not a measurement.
{"formula": "Ba3In2O5F2", "space_group": "I4/mmm", "property": "band gap under pressure", "method": {"name": "r²SCAN, from cells of slightly less and more volume with the shape and atoms relaxed, at 0 K", "program": "dft", "known_error": "In our tests of r²SCAN on nine mostly stiff crystals without moments, the gap's dE/d ln V was on average 1.0 eV from the measured one and its dE/dP 7 meV per GPa, though a soft crystal's error per GPa can be many times that."}, "notes": ["The remaining notes are on the crystal's structure and ground state.", "The gap of an oxide of Zn, Cd, In or tetravalent Sn in r²SCAN is often half the real one."], "values": {"gap_slope_with_pressure_meV_per_GPa": 59.1, "gap_slope_with_log_volume_eV": -5.69, "least_direct_gap_slope_with_log_volume_eV": -8.13, "hydrostatic_bulk_modulus_GPa": 96.2}, "structure": {"cell": {"a": 4.2, "c": 22.729}, "sites": [["Ba", "2a", 0, 0, 0], ["Ba", "4e", 0, 0, 0.1765], ["In", "4e", 0, 0, 0.4082], ["O", "2b", 0, 0, 0.5], ["O", "8g", 0, 0.5, 0.1039], ["F", "4e", 0, 0, 0.296]], "relaxed_in": "r²SCAN", "starting_structure": "a calculated one from the Materials Project"}, "ground_state": {"method": "r²SCAN", "program": "dft", "energy_above_hull_meV_per_atom": 10, "band_gap_eV": 2.42, "magnetic_order": "none"}, "notes_on_the_results": {"notes": ["With 2% less and more volume (steps of 0.02 in ln V), and the shape and atoms relaxed, the pressure changes by +2.03 and −1.82 GPa, which is a bulk modulus of 96.2 GPa. Each 1% of volume changes a by 0.25% and c by 0.49%.", "The r²SCAN gap changes by +115 meV when squeezed and by −112 meV when stretched, so dE/d ln V is −5.69 eV and dE/dP is 59.1 meV per GPa.", "The least direct gap changes by +165 meV when squeezed and by −161 meV when stretched, so its dE/d ln V is −8.13 eV and its dE/dP is 84.6 meV per GPa."]}, "run_times": {"this_property": ["r²SCAN relaxation in a fixed cell, 5 runs (12 atoms, 243 k-points): from 5 s (1 step) to 15 s (5 steps) on 16 vCPUs (AMD EPYC), summing to 52 s.", "r²SCAN single point with band energies, 3 runs (12 atoms, 49 k-points, bands at 27 k-points): 9 s each on 4 vCPUs (AMD EPYC), summing to 27 s.", "Together these used 16 vCPU-minutes."]}}